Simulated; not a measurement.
{"formula": "CeYAsO2", "space_group": "I4mm", "property": "core-level shift in X-ray photoemission", "of": {"line": "O 1s", "reference": "IrO₂, in space group 136"}, "method": {"name": "r²SCAN without spin–orbit coupling, with a core electron taken out of one atom in a supercell of 45 atoms, and the valence electrons relaxed (ΔSCF). Our own script subtracts the reference crystal's result", "program": "VASP 6.6.1", "known_error": "In our tests on 16 lines of oxides with a gap, 11 shifts were 0.4 to 1.5 eV above the measured ones, by 1.1 on average, and the others, which were Ti's and those of the narrow-gap Bi₂O₂Se, were up to 0.8 below them."}, "notes": ["Counted from the valence band's top, as the known error's measurements of such crystals are too, a shift tells as much of that top as of the atom's charge. Counted from the Fermi level, as most spectra are, the line would lie higher by up to that top's real distance from the conduction band. The top is r²SCAN's, whose error differs between kinds of state, so a small shift between two crystals with unlike tops may be the functional's.", "The f states of Ce are treated as ordinary bands, without spin–orbit coupling or a correction for their correlation. If they lie at the valence band's top, the energy, which is counted from there, is less sure than usual.", "A positive shift is a higher binding energy than the reference's. The initial-state part is from the level's depth in the ground state, and the screening part is positive where the hole is screened less well than in the reference. Satellites, vibrations and surfaces are left out.", "The level's depth is from the crystal's own cell, and the screening part from two runs of the supercell with the same settings, with the hole and without. There the hole's atom is a species of its own, and the others may have softer PAW files.", "The reference was calculated at its measured structure."], "caution": "Some of these results are doubtful; see the notes after them.", "values": {"binding_energy_from_the_valence_band_top_eV": 529.5, "binding_energy_shift_eV": -0.5, "initial_state_part_eV": -1.17, "screening_part_eV": 0.68, "counted_from": "the valence band's top", "reference_counted_from": "the Fermi level"}, "structure": {"cell": {"a": 3.824, "c": 12.193}, "sites": [["Ce", "2a", 0, 0, 0], ["Y", "2a", 0, 0, 0.3023], ["As", "2a", 0, 0, 0.6466], ["O", "4b", 0, 0.5, 0.3991]], "relaxed_in": "r²SCAN", "starting_structure": "a calculated one from the Alexandria database"}, "ground_state": {"method": "r²SCAN", "program": "our DFT code", "energy_above_hull_meV_per_atom": 55, "magnetic_order": "none"}, "notes_on_the_results": {"notes": ["The permittivity couldn't be calculated, so the supercell is left charged, with no correction for that. The energies may be too low by 0.1 to 0.3 eV.", "The remaining notes are on the crystal's structure and ground state.", "In r²SCAN, a gap as narrow as this crystal's is often half the real one, or less."]}, "run_times": {"this_property": ["Our DFT code, r²SCAN DFPT permittivity and Born charges with their ground state (5 atoms, 400 k-points, 800-point k-mesh for the field's response in a reduced basis, 5,200-point k-mesh for the sum of the electric susceptibility): 1.7 min on 16 vCPUs (AMD EPYC).", "Its runs, timed or not, include those on its reference."]}}